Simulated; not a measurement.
{"formula": "CdCrO4", "space_group": "C2/m", "property": "orbital make-up of the electronic states", "method": {"name": "r²SCAN, with Löwdin's projections of the states", "program": "our DFT code", "known_error": "In our tests on 61 crystals, our DFT code and VASP agreed within 0.05 eV on a centre and 1 point on a share nine times in ten, but another choice of orbitals often changes a share by 10 to 60% of itself, and typically moves a centre by 0.1 eV, or by 0.3 for an early metal's d and 0.7 for a metal's p."}, "notes": ["Our DFT code projects the states on free atoms' orbitals, made orthogonal by Löwdin's method, and our own script averages over energy, so counts and shares are approximate.", "A shell's centre is the mean energy of the middle 80% of its filled states, over all its element's atoms, and its marks are the means around their 10% and 90% points. Its count includes its share of the bonds, so a formally empty shell has one too.", "What a shell has below the lowest energy that is counted, as in the 2s bands of N, O and F, is left out, so its count can be short.", "In our tests against measurement (in arXiv:1505.05245 and arXiv:2007.11150), r²SCAN put the d states of Zn and Cd 1.6 to 3.2 eV too high.", "Energies are from the valence-band top, and states are counted down to −12 eV, or −17 for Cd 4d. A shell may have gaps between its marks, so its centre is a mean and needn't be a level. Weight in a distant band can pull a mark far out, and the centre too.", "The shares of the highest filled and the lowest empty state are means over any states that are degenerate with them. Those within 0.3 eV can differ, since a flatter band nearby can outweigh that state.", "The rest of the states lies in shells that aren't named, such as most elements' outer s, or in no orbital, as between the atoms. Most metals' empty p shells aren't projected on, so their neighbours' counts and shares take in part of that weight.", "The remaining notes are on the crystal's structure and ground state.", "A real form can lie above another if it is made at high pressure or temperature. DFT can also misrank two forms, as r²SCAN puts rutile above anatase, and hcp Co above bcc.", "In a chromate or an alkali metal's vanadate, the gap in r²SCAN can be too wide, as four were by 15 to 23% in our tests."], "values": {"filled_shells": {"Cd 4d": {"electrons_per_atom": 9.9, "centre_eV": -6.09, "lower_mark_eV": -6.5, "upper_mark_eV": -4.0}, "Cr 3d": {"electrons_per_atom": 3.9, "centre_eV": -3.61, "lower_mark_eV": -5.0, "upper_mark_eV": -2.5}, "O 2p": {"electrons_per_atom": 4.8, "centre_eV": -2.18, "lower_mark_eV": -4.8, "upper_mark_eV": -0.4}}, "shares_within_0.3_eV_of_the_valence_band_top_percent": {"O 2p": 95, "Cd 4d": 3, "the rest": 1}, "shares_within_0.3_eV_of_the_conduction_band_bottom_percent": {"Cr 3d": 53, "O 2p": 36, "the rest": 11}, "shares_of_the_highest_filled_state_percent": {"O 2p": 94, "Cd 4d": 5, "the rest": 1}, "shares_of_the_lowest_empty_state_percent": {"Cr 3d": 53, "O 2p": 33, "the rest": 14}}, "structure": {"cell": {"a": 10.423, "b": 9.696, "c": 7.078, "beta": 101.68}, "sites": [["Cd", "4g", 0, 0.1871, 0], ["Cd", "4i", 0.2115, 0, 0.3721], ["Cr", "4h", 0, 0.2547, 0.5], ["Cr", "4i", 0.2731, 0, 0.915], ["O", "4i", 0.1455, 0, 0.0373], ["O", "4i", 0.214, 0, 0.6859], ["O", "8j", 0.0448, 0.1583, 0.328], ["O", "8j", 0.1231, 0.3483, 0.5997], ["O", "8j", 0.1421, 0.3619, 0.0243]], "relaxed_in": "r²SCAN", "starting_structure": "a calculated one from the Materials Project"}, "ground_state": {"method": "r²SCAN", "program": "our DFT code", "energy_above_hull_meV_per_atom": 15, "magnetic_order": "none"}, "notes_on_the_results": {"notes": ["The remaining notes are on the crystal's structure and ground state.", "The crystal lies 15 meV per atom above another structure of this formula, one from the Materials Project in space group Cmcm."]}, "run_times": {"this_property": ["Our DFT code, r²SCAN single point with density of states (24 atoms, 4×4×4 k-mesh, 8×8×8 k-mesh for the density of states): 52 s on 16 vCPUs (AMD EPYC)."]}}